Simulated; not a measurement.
{"material": "amorphous Si₅₁B₂₅Zn₂₄ oxide", "family": "silicate glasses and oxynitrides", "design": {"base": "Si", "second": "B", "second_percent": 25, "third": "Zn", "third_percent": 24, "fourth": null, "fourth_percent": 0, "nitrogen": 0}, "nominal_atomic_percent": {"B": 9.49, "O": 62.05, "Si": 19.35, "Zn": 9.11}, "method": "One cell of this glass, which learned potentials quenched from the melt and DFT then relaxed. One cell's values scatter about the glass's. Springs kept the hot anions from pairing. So fast a quench leaves more disorder than a real glass has, and the composition may really crystallise or unmix. VASP then calculated the cells in r²SCAN+rVV10 at one k-point, without spin. A cell counts as relaxed if no force is over 0.15 eV/Å. A learned potential proposes how the ions follow a strain or a field, and directions in which it slides are pinned. That can leave one cell's modulus a fifth too high. The moduli are Voigt's averages, an upper bound. Neighbours are counted within 1.32 times the cation's usual distance to its three nearest anions, and their means are over the cations. The mean bond length averages each kind of bond's median. The formation energy is from the elements' crystals and molecules, whose runs had their own cutoff and k-meshes, with no correction. The electrons' responses are plain r²SCAN's. The spectrum is of independent electrons on a finer mesh, with the empty bands raised by HSE06's shift. Tauc's line is fitted where α is 30,000 to 200,000 per cm, and no gap is given where it ends well below the cells' lowest transitions. The index is at 633 nm, from ε∞ in a finite field, with that spectrum's dispersion.", "check_against_measurements": {"summary": "Against measurements on dense films and bulk glasses of oxides and oxynitrides, this method's mean error, and its root-mean-square error in a change, were: density 1% low and 5% (45 cases); Young's modulus 18% low and 21% (29 cases); index 1% high and 3% (34 cases); dielectric constant κ 3% low and 37% (76 cases); Tauc gap 13% low and 23% (31 cases, and 1 with no value). Over amorphous materials of all sorts, they were 1% high and 2% for 50 bond lengths, and 1% high and 13% for 53 coordination numbers. No formation energy or thermal conductivity was compared.", "properties": {"density": {"bar": "met", "least_change_taken_as_resolved": "12%"}, "Young's modulus": {"bar": "missed, with an error in a change of 21% (23% among films), against a bar of 11% and 64% for predicting no change", "least_change_taken_as_resolved": "26%"}, "refractive index": {"bar": "missed, with an error in a change of 4.1% among films, against a bar of 3.5% and 19% for predicting no change", "least_change_taken_as_resolved": "7%"}, "dielectric constant κ": {"bar": "missed, with an error in a change of 37% (45% among films), against a bar of 15% and 90% for predicting no change", "least_change_taken_as_resolved": "57%"}, "Tauc gap": {"bar": "missed, with an error in a change of 23%, against a bar of 9% and 39% for predicting no change", "least_change_taken_as_resolved": "26%"}, "mean bond length": {"bar": "missed, with an error in a change of 2.7% among films, against a bar of 2% and 22% for predicting no change", "least_change_taken_as_resolved": "4%"}, "mean coordination number": {"bar": "missed, with an error in a change of 13% (15% among films), against a bar of 10% and 69% for predicting no change", "least_change_taken_as_resolved": "17%"}}}, "atoms_in_the_cell": {"B": 10, "O": 62, "Si": 19, "Zn": 9}, "density_g_per_cm3": 2.833, "youngs_modulus_gpa": 54.812, "mean_coordination": 3.658, "mean_bond_length_angstrom": 1.644, "formation_energy_ev_per_atom": -2.596, "bulk_modulus_gpa": 36.131, "shear_modulus_gpa": 21.975, "failures": [], "structure_from_the_learned_potential": {"cubic_cell_side_angstrom": 10.933, "positions_angstrom": {"B": [[10.105, 7.849, 10.095], [3.289, 0.711, 8.724], [2.005, 6.673, 4.613], [6.677, 6.604, 8.867], [3.881, 10.221, 6.768], [3.559, 7.698, 9.473], [5.087, 10.622, 2.165], [1.355, 10.679, 10.037], [10.494, 4.825, 2.811], [4.318, 3.934, 6.694]], "O": [[6.917, 6.317, 10.193], [1.237, 6.098, 5.581], [5.153, 9.851, 7.18], [8.534, 4.774, 6.21], [4.718, 3.743, 7.988], [10.724, 3.552, 2.404], [5.132, 3.56, 5.667], [1.554, 10.137, 0.279], [6.832, 5.701, 7.879], [10.208, 1.094, 1.679], [10.861, 5.908, 2.075], [1.148, 10.377, 3.598], [3.016, 10.882, 7.629], [10.724, 7.885, 0.377], [6.519, 10.307, 9.462], [2.323, 0.876, 9.678], [6.988, 4.213, 1.324], [3.418, 1.831, 4.754], [4.242, 8.892, 9.452], [3.116, 6.058, 4.151], [3.121, 4.528, 6.494], [10.308, 8.399, 2.914], [3.837, 10.662, 2.62], [8.323, 2.204, 0.334], [0.487, 0.982, 6.095], [1.577, 5.901, 10.528], [7.792, 1.298, 2.763], [0.676, 3.579, 6.244], [0.402, 10.356, 9.163], [3.435, 3.994, 10.543], [0.365, 2.797, 10.803], [1.805, 1.894, 1.733], [5.522, 5.554, 3.071], [6.392, 7.876, 8.412], [8.522, 6.97, 1.437], [9.74, 2.259, 7.738], [3.367, 9.963, 5.557], [8.188, 10.541, 4.686], [10.764, 7.364, 9.006], [5.456, 10.913, 0.866], [4.024, 6.638, 10.188], [6.024, 3.015, 10.187], [6.857, 2.23, 7.872], [3.321, 5.733, 1.605], [9.448, 2.596, 5.148], [1.097, 5.324, 8.055], [6.107, 1.271, 4.855], [4.419, 7.901, 2.777], [2.422, 7.603, 8.708], [6.096, 10.27, 3.071], [8.148, 10.627, 0.66], [8.763, 8.094, 10.0], [8.419, 4.108, 9.739], [9.862, 5.033, 4.0], [6.591, 8.566, 0.513], [8.976, 10.278, 7.138], [5.258, 2.955, 3.069], [8.027, 8.136, 5.688], [7.497, 3.993, 3.888], [4.498, 1.308, 8.884], [1.653, 7.933, 4.174], [10.47, 9.227, 5.375]], "Si": [[5.499, 2.556, 8.741], [0.418, 9.0, 4.004], [0.291, 2.355, 1.437], [10.104, 7.304, 1.746], [8.855, 9.469, 5.702], [4.881, 2.363, 4.561], [1.565, 4.868, 6.583], [4.116, 6.357, 2.867], [5.585, 9.245, 8.628], [10.582, 2.349, 6.308], [1.23, 6.552, 9.096], [6.304, 4.176, 2.807], [3.11, 5.483, 0.03], [8.821, 4.065, 4.783], [7.402, 3.492, 10.875], [8.624, 1.041, 1.414], [6.688, 10.135, 0.162], [7.039, 0.381, 3.876], [7.689, 7.458, 0.131]], "Zn": [[2.076, 0.573, 4.931], [2.481, 2.48, 10.895], [0.039, 10.587, 7.408], [9.993, 2.968, 9.533], [8.064, 0.876, 7.582], [3.882, 9.152, 3.967], [2.071, 10.867, 1.892], [7.77, 6.526, 6.403], [7.807, 4.001, 7.843]]}}, "structure_relaxed_by_dft": {"cubic_cell_side_angstrom": 10.92, "positions_angstrom": {"B": [[10.079, 7.855, 10.082], [3.273, 0.698, 8.721], [2.007, 6.67, 4.611], [6.641, 6.594, 8.857], [3.877, 10.213, 6.75], [3.545, 7.71, 9.468], [5.084, 10.634, 2.164], [1.345, 10.624, 10.03], [10.488, 4.815, 2.808], [4.312, 3.932, 6.684]], "O": [[6.894, 6.306, 10.185], [1.235, 6.088, 5.574], [5.151, 9.856, 7.168], [8.53, 4.762, 6.212], [4.693, 3.717, 7.981], [10.725, 3.542, 2.403], [5.145, 3.58, 5.66], [1.573, 10.079, 0.279], [6.787, 5.69, 7.864], [10.218, 1.086, 1.664], [10.839, 5.903, 2.067], [1.142, 10.373, 3.593], [3.006, 10.872, 7.612], [10.696, 7.898, 0.379], [6.522, 10.308, 9.445], [2.299, 0.86, 9.67], [7.0, 4.209, 1.325], [3.437, 1.834, 4.787], [4.226, 8.911, 9.439], [3.119, 6.055, 4.143], [3.112, 4.519, 6.478], [10.29, 8.389, 2.926], [3.832, 10.665, 2.617], [8.327, 2.197, 0.319], [0.491, 0.968, 6.09], [1.571, 5.907, 10.523], [7.801, 1.304, 2.756], [0.667, 3.566, 6.235], [0.39, 10.3, 9.152], [3.43, 3.999, 10.501], [0.377, 2.799, 10.787], [1.828, 1.89, 1.727], [5.525, 5.553, 3.061], [6.365, 7.871, 8.407], [8.502, 6.97, 1.438], [9.726, 2.241, 7.735], [3.364, 9.945, 5.541], [8.196, 10.526, 4.676], [10.729, 7.338, 8.997], [5.46, 0.004, 0.863], [4.015, 6.652, 10.185], [6.021, 3.009, 10.183], [6.837, 2.218, 7.871], [3.317, 5.707, 1.605], [9.429, 2.576, 5.143], [1.1, 5.311, 8.05], [6.129, 1.289, 4.858], [4.41, 7.897, 2.754], [2.407, 7.606, 8.698], [6.09, 10.276, 3.076], [8.149, 10.604, 0.665], [8.734, 8.099, 9.988], [8.414, 4.111, 9.718], [9.861, 5.017, 4.003], [6.564, 8.564, 0.509], [8.966, 10.265, 7.143], [5.26, 2.95, 3.062], [8.013, 8.124, 5.69], [7.495, 3.987, 3.885], [4.482, 1.294, 8.899], [1.653, 7.931, 4.175], [10.467, 9.221, 5.39]], "Si": [[5.479, 2.542, 8.743], [0.419, 8.995, 4.008], [0.311, 2.353, 1.435], [10.086, 7.303, 1.747], [8.846, 9.458, 5.709], [4.898, 2.372, 4.565], [1.558, 4.855, 6.574], [4.114, 6.348, 2.857], [5.577, 9.248, 8.617], [10.565, 2.331, 6.303], [1.22, 6.545, 9.085], [6.307, 4.173, 2.801], [3.107, 5.484, 0.027], [8.815, 4.053, 4.784], [7.405, 3.491, 10.858], [8.633, 1.038, 1.405], [6.684, 10.132, 0.158], [7.051, 0.391, 3.876], [7.665, 7.452, 0.131]], "Zn": [[2.079, 0.589, 4.916], [2.485, 2.477, 10.859], [0.057, 10.543, 7.388], [9.994, 2.98, 9.516], [8.06, 0.875, 7.603], [3.894, 9.156, 3.949], [2.068, 10.846, 1.88], [7.754, 6.511, 6.4], [7.771, 3.996, 7.83]]}}, "run_times": ["melt and quench on the learned potential PET-MAD-S 1.6 (with VASP's single points, to correct its pressure), 6 runs (98 to 105 atoms): 4,717 to 7,916 s each on 4 vCPUs (AMD EPYC, Intel Xeon).", "r²SCAN+rVV10 relaxation in VASP, 6 runs (98 to 105 atoms): 676 to 3,741 s each on 16 vCPUs (AMD EPYC, Intel Xeon).", "r²SCAN response to a field in VASP, 4 runs (98 to 105 atoms): 1,430 to 1,856 s each on 16 vCPUs (AMD EPYC).", "r²SCAN+rVV10 force constants in VASP, 4 runs (98 to 105 atoms): 1,370 to 2,034 s each on 16 vCPUs (AMD EPYC).", "r²SCAN+rVV10 elastic constants in VASP, with no result: 2,344 s on 16 vCPUs (AMD EPYC).", "HSE06 levels in VASP, 4 runs (98 to 105 atoms): 167 to 319 s each on 16 vCPUs (AMD EPYC, Intel Xeon).", "r²SCAN optical spectrum in VASP, 4 runs (98 to 105 atoms): 524 to 994 s each on 16 vCPUs (AMD EPYC, Intel Xeon).", "r²SCAN+rVV10 elastic constants in VASP, 5 runs (98 to 105 atoms): 1,663 to 3,380 s each on 16 vCPUs (AMD EPYC, Intel Xeon).", "r²SCAN response to a field in VASP (again, by damped steps, as the Born charges had missed their sum rule) (98 atoms): 2,920 s on 16 vCPUs (Intel Xeon)."]}